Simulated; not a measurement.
{"formula": "Rb2UOCl5", "space_group": "I4mm", "property": "electric field gradients and quadrupole couplings", "method": {"name": "r²SCAN+U (U = 1 eV on uranium)", "program": "dft", "known_error": "In our tests on 74 crystals, none a known magnet or with a U, 83 quadrupole couplings lay typically 10% from the measured ones, but small ones can be far off, and in four salts with nearly degenerate d orbitals Fe's Mössbauer splittings were mostly 1.6 to 3 times too large."}, "notes": ["The gradients are for atoms at rest. Vzz is the tensor's principal value of largest size. A coupling is the size of eQVzz/h, for the isotope's tabulated quadrupole moment Q (Stone, IAEA, INDC(NDS)-0833, 2021). A site's number counts its element's sites in the structure's order.", "Spin–orbit coupling is left out, which can move the gradients at and beside U. In our tests it moved some heavy elements' by next to nothing, and Bi's in Bi₂Se₃ by over half.", "The gradients are those of the magnetic state, whose order, uneven filling of the orbitals or slight distortion can give a site a gradient or an asymmetry that the structure's symmetry forbids. Where it makes a site's atoms differ, the largest is given. An NQR line leaves out the hyperfine field of that order, which would split it.", "The remaining notes are on the crystal's structure and ground state.", "The ground state's moments on uranium are the spins alone, without the orbital moments that spin–orbit coupling brings. The real moments on uranium, and their order, may be quite different, or they may vanish.", "In our tests on UO₂, CeO₂ and CeF₃, the gap in r²SCAN+U was about 1 to 3 eV too narrow (against the measured gaps in Chen and Kaltsoyannis, J. Phys. Chem. C 126, 11426, 2022; Lukens et al., Chemical Science, 2023; and Itoh et al., Journal of Luminescence, 2009).", "With spin–orbit coupling a gap in r²SCAN+U is usually too narrow, so it needn't be nearer the real one than the gap without.", "r²SCAN+U can choose the wrong magnetic order, or give one to a crystal that really has none."], "caution": "Some of these results are doubtful; see the notes after them.", "values": {"sites": {"Rb": {"Vzz_1e21_V_per_m2": 0.6, "asymmetry": 0.25, "isotope": "87Rb", "quadrupole_coupling_size_MHz": 1.92, "highest_NQR_line_MHz": 0.971}, "U": {"Vzz_1e21_V_per_m2": null}, "O": {"Vzz_1e21_V_per_m2": -0.035, "asymmetry": 0.0, "isotope": "17O", "quadrupole_coupling_size_MHz": 0.022, "highest_NQR_line_MHz": 0.007}, "Cl1": {"Vzz_1e21_V_per_m2": 4.78, "asymmetry": 0.0, "Vzz_axis": "along c (towards a neighbouring U)", "isotope": "35Cl", "quadrupole_coupling_size_MHz": 9.44, "highest_NQR_line_MHz": 4.72}, "Cl2": {"Vzz_1e21_V_per_m2": -2.78, "asymmetry": 0.81, "Vzz_axis": "at 82° to its shortest bond (to U)", "isotope": "35Cl", "quadrupole_coupling_size_MHz": 5.49, "highest_NQR_line_MHz": 3.03}}}, "structure": {"cell": {"a": 7.468, "c": 9.77}, "sites": [["Rb", "4b", 0, 0.5, 0], ["U", "2a", 0, 0, 0.2391], ["O", "2a", 0, 0, 0.0538], ["Cl", "2a", 0, 0, 0.5018], ["Cl", "8c", 0.2503, 0.2503, 0.2515]], "relaxed_in": "r²SCAN+U (U = 1 eV on uranium)", "starting_structure": "a calculated one from the Alexandria database"}, "ground_state": {"method": "r²SCAN+U", "program": "dft", "energy_above_hull_meV_per_atom": 34, "magnetic_order": "ferromagnetic", "kind_of_order_is_decided_in_this_method": false}, "notes_on_the_results": {"notes": ["In 10²¹ V/m², Vzz comes out as +5.75 (asymmetry 0.00) at U. That isn't given as a value, since the f shell may be partly filled, and this calculation can't be relied on for which of its orbitals are filled.", "By Löwdin's projections, Cl1's p orbital along the axis of Vzz holds 1.69 electrons, and the two across it 1.84 each on average; Cl2's p orbital along the axis of Vzz holds 1.88 electrons, and the two across it 1.80 each on average. These counts move charge from anions to cations, so they compare only between sites with like neighbours, and to about 0.03 electron. In our tests an imbalance of under 0.2 electron followed the gradient poorly.", "Where the asymmetry is near 1, Vzz's sign and axis say little.", "The remaining notes are on the crystal's structure and ground state.", "The magnetic order is undecided, since the lowest states are too close to rank with confidence. The spins lie 7.2 Å or more apart and hardly couple, so they would be paramagnetic at all but the lowest temperatures.", "The gap depends on the order: in r²SCAN+U and on the same k-points, another state, with opposed spins and no net moment, has a gap that is 0.06 eV wider.", "The electrons with a U may settle in several states, and this is the lowest that a search found in this cell."]}, "run_times": {"this_property": ["r²SCAN+U single point with electric field gradients (9 atoms, 144 k-points, spin-polarised): 55 s on 4 vCPUs (Intel Xeon).", "r²SCAN+U single point (9 atoms, 144 k-points, spin-polarised): 53 s on 4 vCPUs (Intel Xeon).", "Together these used 7.2 vCPU-minutes."]}}